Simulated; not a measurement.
{"step": "SiHSiH* → 2 SiH*", "face": "Ru(10-15)", "about": "Part of a network of reactions for the thermal atomic layer deposition of Ru on itself. The slab was cut from the crystal at rev-vdW-DF2's lattice (a = 2.711, c = 4.276 Å), and is 7.2 Å thick, with its lowest 50% of atoms held. It has narrow (0001) terraces, between steps of both close-packed sorts. In rev-vdW-DF2's tests of this slab with Cl, CO and an adatom, a finer k-mesh than the energies' moved an energy of adsorption by up to 0.01 eV (0.6%), a wider cell (where the site was the same) by 0.01 eV (0.6%), and more held layers by 0.13 eV (7.0%), where the percentages are of those energies' mean size.", "method": "Plane-wave PAW DFT in our DFT code. rev-vdW-DF2 made the structures and vibrations, from starts that learned potentials proposed, and r²SCAN+rVV10, optB88-vdW and RPBE are single points on those structures. optB88-vdW is close kin to rev-vdW-DF2, so their agreement shows little, and RPBE has no dispersion, so it binds large fragments too weakly. A star marks what is adsorbed. Each fragment is alone in its cell on a clean face, where a film that grows is crowded and rough. Energies are electronic, with no zero-point energy unless they say so. The slab is Ru80, with its lowest 40 atoms held, in a cell of 1.35 nm² by 22.5 Å, with a dipole correction. Its k-mesh is 2×2 shifted for structures and 3×3 for energies, which are extrapolated from a Gaussian smearing of 0.2 eV. Each energy had a search for lower electronic states. rev-vdW-DF2's also tested for a magnet, and the other methods have spin only where it found one. Wavenumbers are with the slab held still, so by the reduced mass the stretch of a bond to one of its atoms is too low, by up to about half where that atom is much the lighter. Reactants and products are each at their lowest found, and apart, from runs that aren't among those timed here. Atoms count as bonded within 1.22 times the sum of their covalent radii plus 0.1 Å, and hollows of different stacking aren't told apart.", "search": "The learned potential PET-MAD began 18 scans and 40 guesses with the bonds half made, and refined the lowest, which it also tried at 24 other places. Another learned potential climbed from 32 copies of the lowest tops. DFT tried 2 of the lowest paths, and a lower one may exist. Moves between sites and conformers are taken to be faster than the step. One calculator jumped between all these structures, which is the likely cause of any warning on its trajectory's energy.", "known_errors": ["Against 15 barriers of small molecules on Ru, Rh, Ir and NiAl, derived from measurements (three are those of functionals that match molecular beams, one of them RPBE), the mean absolute error was 0.41 eV (46% of the mean size) in rev-vdW-DF2, 0.50 (55%) in r²SCAN+rVV10, 0.35 (39%) in optB88-vdW and 0.16 (18%) in RPBE. On average rev-vdW-DF2 put the 7 from the gas 0.56 eV (77%) too low, the 5 splittings on the surface 0.29 eV (31%) too low and the 3 recombinations 0.28 eV (22%) too high. In rev-vdW-DF2, 29 differences between them of over 0.2 eV (0.87 on average) were 58% off, and 86% had the right sign. So rev-vdW-DF2 missed our pass mark (0.2 eV and 25%, with differences under 50% off and 85% right in sign). RPBE met it. Trends between faces are barely tested. No measured case had a halogen, a precursor or a large ligand, or was on Mo or a silicide.", "A random 162 steps were searched again on PET-MAD alone, about three times as hard and from another seed. In rev-vdW-DF2 its top was over 0.1 eV lower (about 14% of a typical barrier) in 24, and that much higher in 11. Only 10 of the lower ones were converged saddles that lead to the products, and those were at most 0.5 eV lower.", "As a test of the program alone, VASP made r²SCAN+rVV10 single points on the same structures for 1099 steps of smaller fragments without spin. Its barriers differed from our DFT code's by a mean 0.004 eV (0.6% of their mean size), and by at most 0.03."], "outcome": "The top is a saddle that was converged on DFT's forces, with a negative curvature along its mode. DFT relaxations from its two sides gave the structures before and after it. Those could stop at 0.05 eV/Å, so either may be a shelf and no true minimum.", "top_above_the_reactants_eV": {"rev-vdW-DF2": 0.86, "r²SCAN+rVV10": 1.0, "optB88-vdW": 0.81, "RPBE": 0.9, "range": "0.19 eV, 21% of their mean size (0.19 eV without RPBE)"}, "reaction_energy_eV": {"rev-vdW-DF2": -0.17, "r²SCAN+rVV10": -0.21, "optB88-vdW": -0.13, "RPBE": -0.11, "range": "0.10 eV, 65% of their mean size (0.08 eV without RPBE)", "signs": "agree"}, "rates": {"about": "By transition-state theory, at kT/h over the highest in free energy of the top and the two sides, with no tunnelling, diffusion or count of equivalent paths. Where two fragments meet, a constant is per site, and is to be multiplied by both coverages. The adsorbate's atoms vibrate harmonically on a rigid slab, with imaginary modes and those under 50 cm⁻¹ raised to that, which understates the entropy of what is loosely bound.", "°C": [200, 300, 400], "forward": {"rev-vdW-DF2_zero_point_change_to_the_top_eV": -0.06, "rev-vdW-DF2_prefactor_over_the_top_at_300_°C_per_s": "7.2e+12", "log10_rate_constant_per_s": {"rev-vdW-DF2": [4.3, 5.8, 6.9], "r²SCAN+rVV10": [2.8, 4.6, 5.9], "optB88-vdW": [4.8, 6.3, 7.3], "RPBE": [3.9, 5.5, 6.6], "range": [2.0, 1.7, 1.4], "range_without_RPBE": [2.0, 1.7, 1.4]}}, "backward": {"rev-vdW-DF2_zero_point_change_to_the_top_eV": 0.01, "rev-vdW-DF2_prefactor_over_the_top_at_300_°C_per_s": "8.8e+12", "log10_rate_constant_per_s": {"rev-vdW-DF2": [1.8, 3.8, 5.1], "r²SCAN+rVV10": [0.0, 2.3, 3.9], "optB88-vdW": [2.8, 4.6, 5.8], "RPBE": [2.1, 4.0, 5.4], "range": [2.8, 2.3, 1.9], "range_without_RPBE": [2.8, 2.3, 1.9]}}}, "in_rev-vdW-DF2": {"apart": {"SiHSiH*": "Si to 5 Ru (×2)", "SiH*": "Si to 5 Ru; H to 1 Ru"}, "along_the_path": {"before": {"eV_against_the_top_on_the_structures_mesh": -0.82, "parting_Si1–Si3_Å": 2.91, "bonded": "Si to 5 Ru (×2); H to 1 Ru"}, "top": {"eV_against_the_top_on_the_structures_mesh": 0.0, "parting_Si1–Si3_Å": 4.06, "bonded": "Si to 4 Ru; Si to 5 Ru; H to 1 Ru"}, "after": {"eV_against_the_top_on_the_structures_mesh": -1.01, "parting_Si1–Si3_Å": 5.42, "bonded": "Si to 5 Ru (×2); H to 1 Ru"}}, "at_the_top": {"bonds_to_the_slab_Å": {"Si1–Ru(s)": [2.3, 2.4, 3.0, 3.02], "Si3–Ru(s)": [2.41, 2.42, 2.52, 2.53, 2.6], "H4–Ru(s)": [1.78]}, "own_bonds_Å": {"Si1–H2": 1.5, "Si3–H4": 1.76}, "bader_charge_e": 0.53, "bader_charges_e": {"Si1": 0.94, "H2": -0.61, "Si3": 0.59, "H4": -0.4}, "work_function_eV": {"clean": 4.87, "with_it": 4.85}, "d_band_centre_of_the_bonded_atoms_when_clean_eV": -1.46, "largest_move_of_a_slab_atom_Å": 0.14, "wavenumbers_cm-1": "119i 165 234 240 299 316 349 418 457 670 1348 2083", "structure_Å": "Si1 0.00 0.00 0.74; H2 -0.55 -0.21 2.12; Si3 0.60 -4.00 0.41; H4 -1.06 -4.16 1.00; Ru(s) -0.06 0.04 -1.56; Ru(s) -2.13 -1.53 -0.72; Ru(s) -2.39 1.15 -0.72; Ru(s) 2.22 0.30 -0.11; Ru(s) 0.26 -2.61 -1.54; Ru(s) 0.57 -5.41 -1.55; Ru(s) -1.77 -4.24 -0.63; Ru(s) 2.49 -2.40 -0.09; Ru(s) 2.79 -5.12 -0.10"}}, "run_times": ["a search for a fragment's poses with the learned potential PET-MAD (84 atoms): 283 s on 16 vCPUs (Intel Xeon).", "a search for a step's saddles with the learned potential PET-MAD (84 atoms): 497 s on 16 vCPUs (AMD EPYC).", "rev-vdW-DF2 search for a saddle and its ends in our DFT code, with the learned potential PET-MAD choosing the steps (84 atoms): 772 s on 16 vCPUs (AMD EPYC).", "rev-vdW-DF2 relaxation of a slab in our DFT code (80 atoms): 45 s on 16 vCPUs (AMD EPYC).", "rev-vdW-DF2 single point on a slab in our DFT code, with a search for lower electronic states, 3 runs (80 to 84 atoms): 29 to 517 s each on 16 vCPUs (AMD EPYC).", "r²SCAN+rVV10 single point on a slab in our DFT code, with a search for lower electronic states, 2 runs (80 to 84 atoms): 156 to 218 s each on 16 vCPUs (AMD EPYC).", "optB88-vdW single point on a slab in our DFT code, with a search for lower electronic states, 2 runs (80 to 84 atoms): 54 s each on 16 vCPUs (AMD EPYC).", "RPBE single point on a slab in our DFT code, with a search for lower electronic states, 2 runs (80 to 84 atoms): 37 to 65 s each on 16 vCPUs (AMD EPYC).", "searches for saddles and their ends with a learned potential, and not DFT (84 atoms): 23 s on one shared H100.", "rev-vdW-DF2 force constants of an adsorbate by finite differences in our DFT code (84 atoms): 844 s on 16 vCPUs (Intel Xeon)."]}